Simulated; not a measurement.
{"formula": "YNi9Si3", "space_group": "C2/m", "property": "orbital make-up of the electronic states", "method": {"name": "r²SCAN, with Löwdin's projections of the states", "program": "our DFT code", "known_error": "In our tests on 61 crystals, our DFT code and VASP agreed within 0.05 eV on a centre and 1 point on a share nine times in ten, but another choice of orbitals often changes a share by 10 to 60% of itself, and typically moves a centre by 0.1 eV, or by 0.3 for an early metal's d and 0.7 for a metal's p."}, "notes": ["Our DFT code projects the states on free atoms' orbitals, made orthogonal by Löwdin's method, and our own script averages over energy, so counts and shares are approximate.", "A shell's centre is the mean energy of the middle 80% of its filled states, over all its element's atoms, and its marks are the means around their 10% and 90% points. Its count includes its share of the bonds, so a formally empty shell has one too.", "Energies are from the Fermi level, and states are counted down to −12 eV, or −17 for Y 4d and Si 3p. A shell may have gaps between its marks, so its centre is a mean and needn't be a level. Weight in a distant band can pull a mark far out, and the centre too.", "Densities of states are of both spins, and are converged to about 5%, except beside narrow peaks and in dips. Those at the Fermi level are averaged over about 0.1 eV, so beside a steep edge they take in its tail.", "The rest of the states lies in shells that aren't named, such as most elements' outer s, or in no orbital, as between the atoms. Most metals' empty p shells aren't projected on, so their neighbours' counts and shares take in part of that weight.", "The d shell of Y is wide enough to take in part of the neighbours' states, so its weight in the filled states and at the Fermi level can be too high."], "structure": {"cell": {"a": 4.738, "b": 11.478, "c": 6.037, "beta": 111.21}, "sites": [["Y", "2a", 0, 0, 0], ["Ni", "2c", 0, 0, 0.5], ["Ni", "8j", 0.1029, 0.386, 0.2244], ["Ni", "8j", 0.1582, 0.1775, 0.344], ["Si", "2d", 0, 0.5, 0.5], ["Si", "4e", 0.25, 0.25, 0]], "relaxed_in": "r²SCAN", "starting_structure": "a calculated one from the Alexandria database"}, "values": {"filled_shells": {"Y 4d": {"electrons_per_atom": 2.3, "centre_eV": -3.2, "lower_mark_eV": -7.5, "upper_mark_eV": -0.9}, "Ni 3d": {"electrons_per_atom": 8.9, "centre_eV": -2.1, "lower_mark_eV": -3.9, "upper_mark_eV": -0.7}, "Si 3p": {"electrons_per_atom": 3.1, "centre_eV": -5.04, "lower_mark_eV": -8.4, "upper_mark_eV": -1.9}}, "states_at_the_fermi_level_per_eV_per_atom": 0.64, "mean_states_per_eV_per_atom_in_ranges_from_the_fermi_level": {"−1.5 to 0 eV": 1.54, "−0.3 to 0 eV": 0.64, "0 to 0.3 eV": 0.61, "0 to 1.5 eV": 0.45}, "shares_at_the_fermi_level_percent": {"Ni 3d": 74, "Si 3p": 12, "Y 4d": 4, "the rest": 9}, "states_at_the_fermi_level_per_eV_per_atom_of_its_element": {"Y 4d": 0.37, "Ni 3d": 0.69, "Si 3p": 0.33}}, "ground_state": {"method": "r²SCAN", "program": "our DFT code", "energy_above_hull_meV_per_atom": 62, "magnetic_order": "none"}, "notes_on_the_results": {"notes": ["Within 1.5 eV of the Fermi level the density of states, per eV and atom and averaged over about 0.1 eV, is highest (2.35) at −1.20 eV. Within 1.5 eV of the Fermi level it is lowest (0.24) at +1.40 eV."]}, "run_times": {"this_property": ["Our DFT code, r²SCAN single point with density of states (13 atoms, 567 k-points, 3,072-point k-mesh for the density of states): 85 s on 16 vCPUs (AMD EPYC)."]}}